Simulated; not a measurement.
{"formula": "Co3Ni", "space_group": "P-6m2", "property": "optical response and colour of a metal", "method": {"name": "r²SCAN", "program": "dft", "known_error": "In our tests on 21 metals, its reflectance near 633 nm missed the measured one by 4 percentage points in the median, but by 19 to 28 in copper, TiN and AuAl₂, and in an earlier test by 38 in VN."}, "notes": ["The spectrum is that of independent particles, without local fields or spin–orbit coupling. The free electrons' damping isn't calculated, but taken as 0.1 eV. The transitions between bands are smeared by 0.1 eV, and their lifetimes, which would smooth peaks and dips, are left out.", "A reflectance is a flat surface's at normal incidence, and the colour is that of its mirror reflection in daylight. They and ε are means over polarisations. The film is free-standing and has that mean ε, and the sunlight is AM1.5G. The sphere is far smaller than the wavelength, and a value for a range is a mean over photon energy.", "These are the figures of the magnetic order that is given, and can change much with that order. The plasma energy and colour can be far off if the moments are false.", "The lowest plasmon is taken as the first energy at which ε₁ rises through zero with an ε₂ under 2, or under 5 if that zero is sharp.", "The remaining notes are on the crystal's structure and ground state.", "r²SCAN puts the magnetic metals Cr, Fe and Co too low in energy beside many of their compounds, so one that has been made can seem unstable, most of all where that element is among its competing phases.", "r²SCAN can give a metal moments that are too large, or that the real one lacks, and can choose the wrong order."], "caution": "The crystal's structure or ground state is in some doubt; see the notes after the results.", "values": {"unscreened_plasma_energy_of_free_electrons_eV": 6.94, "least_unscreened_plasma_energy_over_polarisations_eV": 6.55, "polarisation_of_plasmon_and_onset": "none, as they are those of the mean ε", "lowest_plasmon_eV": null, "interband_onset_eV": null, "reflectance_percent": {"450 nm": 69, "550 nm": 68, "633 nm": 66, "650 nm": 66}, "permittivity_at_633_nm": {"ε1": -8.5, "ε2": 32}, "interband_ε2": {"0.5 eV": 43, "0.75 eV": 27, "1 eV": 27, "1.25 eV": 31, "1.5 eV": 40, "2 eV": 31, "3 eV": 14, "5 eV": 4.3}, "plasmonic_quality_−ε1/ε2_at_633_nm": 0.26, "colour_CIELAB": {"L*": 86, "a*": -2, "b*": -1, "C*": 2}, "sunlight_absorbed_by_an_opaque_piece_percent": 30, "daylight_through_a_10_nm_film_percent": 13, "width_of_hyperbolic_range_eV": 0.0, "absorption_of_a_small_sphere_in_water_um2_per_um3": {"400 to 700 nm": 11, "700 to 1350 nm": 3.8}, "mean_interband_ε2_from_800_to_2500_nm": 32}, "structure": {"cell": {"a": 2.467, "c": 8.058}, "sites": [["Co", "1a", 0, 0, 0], ["Co", "2h", "1/3", "2/3", 0.2492], ["Ni", "1b", 0, 0, 0.5]], "relaxed_in": "r²SCAN", "starting_structure": "a calculated one from the Alexandria database"}, "ground_state": {"method": "r²SCAN", "program": "dft", "energy_above_hull_meV_per_atom": 26, "magnetic_order": "ferromagnetic"}, "notes_on_the_results": {"notes": ["The free electrons' plasma energy is 6.94 eV (7.1 across c and 6.6 along c). The mean ε₁ first rises through zero at 1.25 eV, but with an ε₂ of 34 that is too damped to count as a plasmon. The mean ε has no plasmon up to 24 eV.", "Up to 8 eV, the mean ε₂ of the transitions between bands has local peaks of 43 at 1.4 eV and 6.4 at 7.0 eV. It is already over 1 at 0.3 eV, the lowest energy that is looked at, so no onset is given.", "At 633 nm, depending on the polarisation, it reflects 65% across c and 68% along c, a contrast of 3 points.", "The absorption of a small sphere of it in water has no strong, clear peak between 0.5 and 5 eV, but rises to 122 μm² per μm³ by 5 eV. The sphere's plasmon needs ε₁ near −3.5 and a small ε₂.", "From 1.24 eV to 1.37 eV, ε₁ is negative for one polarisation and positive for another, and that is the widest of several such stretches. But to count as hyperbolic it has to be larger in size than ε₂ in both, and no such range is 0.05 eV wide. Within that stretch it comes nearest at 1.27 eV, where ε is 2.2 + 36i across c and −1.6 + 34i along c.", "The remaining notes are on the crystal's structure and ground state.", "The crystal lies 26 meV per atom above another structure of this formula, one from the Materials Project in space group P6_3/mmc."]}, "run_times": {"this_property": ["r²SCAN single point with independent-particle optics (4 atoms, 6,561 k-points, 75 bands, k·p interpolation between the k-points, spin-polarised): 5.5 min on 4 vCPUs (AMD EPYC)."]}}